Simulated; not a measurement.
{"formula": "Rb2KTl3Cl6", "space_group": "C2/m", "property": "electric field gradients and quadrupole couplings", "method": {"name": "r²SCAN+rVV10", "program": "dft", "known_error": "In our tests on 74 crystals, 83 quadrupole couplings of various elements lay typically 10% from the measured ones, and within 25% four times in five, though small ones can be far off."}, "notes": ["The gradients are for atoms at rest. Vzz is the tensor's principal value of largest size. A coupling is the size of eQVzz/h, for the isotope's tabulated quadrupole moment Q (Stone, IAEA, INDC(NDS)-0833, 2021). A site's number counts its element's sites in the structure's order.", "Spin–orbit coupling is left out, which can move the gradients at and beside Tl. In our tests it moved some heavy elements' by next to nothing, and Bi's in Bi₂Se₃ by over half.", "We haven't compared a gradient at Tl1 and Tl2 with measurement, so the known error doesn't cover it.", "The remaining notes are on the crystal's structure and ground state.", "Without spin–orbit coupling, the gap in r²SCAN+rVV10 of a halide of Tl or Pb is typically about 10% too narrow.", "With spin–orbit coupling a gap in r²SCAN+rVV10 is usually too narrow, so it needn't be nearer the real one than the gap without."], "values": {"sites": {"Rb": {"Vzz_1e21_V_per_m2": -0.56, "asymmetry": 0.26, "isotope": "87Rb", "quadrupole_coupling_size_MHz": 1.82, "highest_NQR_line_MHz": 0.92}, "K": {"Vzz_1e21_V_per_m2": -0.5, "asymmetry": 0.54, "isotope": "39K", "quadrupole_coupling_size_MHz": 0.733, "highest_NQR_line_MHz": 0.384}, "Tl1": {"Vzz_1e21_V_per_m2": -2.94, "asymmetry": 0.33}, "Tl2": {"Vzz_1e21_V_per_m2": 1.29, "asymmetry": 0.3}, "Cl1": {"Vzz_1e21_V_per_m2": -0.28, "asymmetry": 0.63, "Vzz_axis": "at 29° to its shortest bond (to K)", "isotope": "35Cl", "quadrupole_coupling_size_MHz": 0.548, "highest_NQR_line_MHz": 0.292}, "Cl2": {"Vzz_1e21_V_per_m2": 0.25, "asymmetry": 0.78, "Vzz_axis": "along its bonds to Rb and Tl", "isotope": "35Cl", "quadrupole_coupling_size_MHz": 0.5, "highest_NQR_line_MHz": 0.274}, "Cl3": {"Vzz_1e21_V_per_m2": 0.21, "asymmetry": 0.23, "Vzz_axis": "at 50° to its shortest bond (to K)", "isotope": "35Cl", "quadrupole_coupling_size_MHz": 0.409, "highest_NQR_line_MHz": 0.206}}}, "structure": {"cell": {"a": 19.738, "b": 4.522, "c": 9.077, "beta": 103.21}, "sites": [["Rb", "4i", 0.3343, 0, 0.6703], ["K", "2a", 0, 0, 0], ["Tl", "2c", 0, 0, 0.5], ["Tl", "4i", 0.3329, 0, 0.166], ["Cl", "4i", 0.1613, 0, 0.0751], ["Cl", "4i", 0.1654, 0, 0.583], ["Cl", "4i", 0.497, 0, 0.2415]], "relaxed_in": "r²SCAN+rVV10", "starting_structure": "a calculated one from the Alexandria database"}, "ground_state": {"method": "r²SCAN+rVV10", "program": "dft", "energy_above_hull_meV_per_atom": 25, "magnetic_order": "none"}, "notes_on_the_results": {"notes": ["By Löwdin's projections, Cl1's p orbital along the axis of Vzz holds 1.88 electrons, and the two across it 1.87 each on average; Cl2's p orbital along the axis of Vzz holds 1.87 electrons, and the two across it 1.88 each on average; Cl3's p orbital along the axis of Vzz holds 1.88 electrons, and the two across it 1.87 each on average. These counts move charge from anions to cations, so they compare only between sites with like neighbours, and to about 0.03 electron. In our tests an imbalance of under 0.2 electron followed the gradient poorly."]}, "run_times": {"this_property": ["r²SCAN+rVV10 single point with electric field gradients (12 atoms, 108 k-points): 13 s on 16 vCPUs (Intel Xeon).", "r²SCAN+rVV10 single point (12 atoms, 108 k-points): 20 s on 16 vCPUs (Intel Xeon).", "Together these used 8.8 vCPU-minutes."]}}